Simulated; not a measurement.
{"formula": "Rb3Y(BO3)2", "space_group": "P-3m1", "property": "relaxed structure and formation energy", "method": {"name": "r²SCAN", "program": "dft", "known_error": "On oxides and halides in our tests, it missed measured formation enthalpies by 0.07 eV per atom and volumes by 1% on average. Its competing phases and elements may have used any of our builds. Put on one zero, their energies agreed within 0.13 meV per atom in nine of ten, but about one magnetic run in fifty ended in another state."}, "notes": ["A learned potential took the relaxation's first steps, and DFT finished it. No distortion of lower symmetry was looked for, except any that an order of spins or orbitals brings, so the crystal may be unstable against one.", "The hull is built from a list of measured and predicted phases of these elements, in the same method. Most of those were relaxed by a learned potential and then loosely by DFT, which in a few left the potential's cell as it was.", "In our tests the cohesive energies of 22 transition metals missed by 0.4 eV per atom on average, and a compound carries its elements' errors in proportion.", "A label such as Rb1 counts that element's sites, in the structure's order.", "The formation energy is relative to bcc Rb, hcp Y (ferromagnetic in r²SCAN, unlike the real metal; the moments lower that metal by about 40 meV per Y atom), α-rhombohedral B and O₂ molecules.", "Our list of phases has no other structure of this formula, so none was compared.", "The gap in r²SCAN is typically 20 to 30% too narrow, by our tests."], "values": {"formation_energy_eV_per_atom": -2.654, "energy_above_hull_meV_per_atom": 0, "cohesive_energy_eV_per_atom": 5.64, "band_gap_eV": 3.3, "gap_is_direct": true, "least_direct_gap_eV": 3.3, "density_g_per_cm3": 3.99, "volume_Å3_per_atom": 16.06, "magnetic_order": "none", "dimensions_of_bonding": 3, "is_polar": false, "nearest_neighbours_Å": {"B–O": 1.39, "Y–O": 2.28, "Rb–O": 2.85}, "neighbours": {"Rb1": "6 O at 2.88 Å", "Rb2": "9 O (6 at 2.85 and 3 at 3.44 Å)", "Y": "6 O at 2.28 Å [YO₆ octahedron]", "B": "3 O at 1.39 Å", "O": "1 B at 1.39 Å, 1 Y at 2.28 Å and 4 Rb (2 at 2.85, 1 at 2.88 and 1 at 3.44 Å)"}, "shortest_distances_of_other_pairs_Å": {"Rb–B": 3.14, "Rb–Y": 3.54, "Rb–Rb": 3.67}, "lowest_mixture_of_other_formulas": [{"formula": "Rb3Y2(BO3)3", "space_group": "Pna2_1", "share_of_atoms": 0.708, "formation_energy_eV_per_atom": -2.881, "structure_is_from": "the Materials Project"}, {"formula": "Rb3BO3", "space_group": "P2_1/c", "share_of_atoms": 0.292, "formation_energy_eV_per_atom": -2.045, "structure_is_by_analogy": true}], "energy_above_that_mixture_meV_per_atom": -17}, "structure": {"cell": {"a": 5.609, "c": 7.076}, "sites": [["Rb", "1a", 0, 0, 0], ["Rb", "2d", "1/3", "2/3", 0.2446], ["Y", "1b", 0, 0, 0.5], ["B", "2d", "1/3", "2/3", 0.6885], ["O", "6i", 0.1905, 0.8095, 0.6888]], "relaxed_in": "r²SCAN", "before_relaxation": {"source": "a calculated one from the Alexandria database", "space_group": "P-3m1", "cell": {"a": 5.663, "c": 7.218}, "sites": [["Rb", "1a", 0, 0, 0], ["Rb", "2d", "1/3", "2/3", 0.2507], ["Y", "1b", 0, 0, 0.5], ["B", "2d", "1/3", "2/3", 0.6874], ["O", "6i", 0.1906, 0.8094, 0.6875]]}}, "notes_on_the_results": {"notes": ["Through its 6 O, Y shares corners with 6 B. Through its 3 O, B shares corners with 3 Y. That count leaves out Rb.", "The relaxed crystal is itself among the listed phases, one from Alexandria.", "No moments survive from a start with parallel spins.", "The band gap is direct, at Γ."]}, "run_times": {"relaxation_and_ground_state": ["The learned potential PET-MAD, first guess at the structure, which DFT may not use (12 atoms): 11 s on 4 vCPUs (AMD EPYC).", "r²SCAN single point, 2 runs (12 atoms): 6 s (4×4×4 k-mesh, spin-polarised) and 7 s (243 k-points) on 4 vCPUs.", "r²SCAN relaxation (12 atoms, 4×4×4 k-mesh, 6 steps): 16 s on 4 vCPUs (Intel Xeon Platinum 8488C).", "r²SCAN single point with band energies, 2 runs (12 atoms, 4×4×4 k-mesh): 10 s (bands at 38 k-points) and 10 s (bands at 7 k-points) on 4 vCPUs (Intel Xeon).", "Together these used 4.0 vCPU-minutes."]}}